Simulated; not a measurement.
{"material": "amorphous SiO₂/largely crystalline HfO₂ with an oxide layer of Bi", "family": "dipole layers between amorphous silica and largely crystalline hafnia", "design": {"dopant": "Bi", "codopant": null, "share": 50}, "added_cations_1e14_per_cm2": {"Bi": 7.26}, "method": "Learned potentials made this structure. NEP89 quenched the two films, and PET-MAD relaxed them, and then, with every mass set to 25 u, melted the middle of the stack at 5000 K, held it at 3200 K for 4.5 ps, cooled it to 1400 K in 9 ps and then to 100 K, and relaxed it. r²SCAN at 500 eV (PAW, Γ point, dipole correction) then relaxed it for up to 12 steps, towards 0.12 eV/Å. Atoms tagged 0 stayed where the potentials put them, and those tagged 2 moved as one body. The undoped stacks' and crystalline oxides' values were calculated beforehand in the DFT code, with the same PAW files. A threshold shift is the vacuum step of a blank, which is the same stack with a layer of HfO₂, less this stack's.", "check_against_measurements": "This method missed its check: for six elements, differences between mean shifts were 0.32 V off, where 0.25 was allowed and predicting no change gives 0.44. That supports a large change's direction, and not its size. The other quantities are unchecked. No measured shift was compared for Bi.", "limits": "There is no silicon channel, gate metal or fixed charge, and the layer was put at the interface by hand. The potentials have no explicit long-range electrostatics. PET-MAD's energies favour large dipoles more than r²SCAN's do, so it probably exaggerates differences between layers. The slab's free faces can set its gap. The melt's height is fixed by an assumed volume for each oxide, which the added thickness mostly repeats.", "note": "This is one small glass. Its step scatters from glass to glass by 0.6 to 1.2 V, depending on the layer, so only the mean of many is a prediction. A state's shares are as the DFT code divides it among the atoms, and another division would give other shares.", "zero_of_the_shifts": "The blank only adds HfO₂ to HfO₂, which should shift nothing, yet its vacuum step lies 0.26 ± 0.05 V from that of the stack with no layer, for an unknown cause. So the zero of these shifts is unsure by about that much, and those from the blank were mostly more negative than the measured ones.", "threshold_shift_of_all_cells_V": {"mean": -0.673, "standard_error": 0.064, "cells": 128, "mean_from_the_stack_with_no_layer": -0.408}, "r2SCAN": {"vacuum_step_hafnia_less_silica_eV": -1.198, "slab_gap_eV": 3.345, "highest_filled_state_shares": {"O": 0.77, "Si": 0.01, "Hf": 0.03, "Bi": 0.2}, "lowest_empty_state_shares": {"O": 0.44, "Si": 0.02, "Hf": 0.01, "Bi": 0.53}, "threshold_shift_V": -1.187, "largest_force_left_eV_per_angstrom": 0.215, "dopants": {"Bi": {"effective_coordination_number": 4.04, "oxygen_bond_angstrom": 2.265, "share_of_its_oxygens_on_Si": 0.39, "share_of_its_oxygens_on_Hf": 0.57}}, "Si_O_Si_bridges": 41, "oxygens_on_one_Si": 14, "O_O_bonds": 0}, "structure_from_the_learned_potentials": {"cell_angstrom": [10.5, 10.5, 30.0], "elements": "O Si Si Si O O O Si O O O Si Si O Si O Si Si Si O Si O O Si O O O Si Si O O O O O Si O O Si O O Si O O O O Si O O Si O O O O Si O Si O O O Si Si O O Si O O O O O O O O Hf O O Hf O O O O Hf O O Hf Hf O Hf O O O Hf O Hf O O O O O Hf O Hf O O O Hf O O Hf O O Hf Hf O O Hf O O O O Hf Hf O O O O Hf O Hf O O Hf O O O Hf O O O Hf O Hf O O Hf Bi O Bi O Bi O O Bi Bi O O O O O O Bi O Bi O Bi", "tags": "11100011111001000110111001011001110001011000001100101011000001110010000121212211121221122211111221212111221211112122221122111122221211222222112111111111111111111111", "positions_angstrom": [[5.206, 2.626, 11.021], [4.3, 3.934, 11.339], [6.429, 7.374, 9.338], [1.159, 3.825, 6.133], [6.919, 7.622, 6.149], [6.469, 1.469, 6.37], [10.29, 4.306, 10.165], [9.186, 3.7, 11.239], [5.621, 1.716, 13.35], [7.067, 0.73, 11.22], [3.264, 8.258, 11.041], [8.874, 3.632, 6.458], [10.361, 4.846, 8.634], [10.197, 1.898, 15.029], [3.841, 4.795, 5.937], [1.033, 4.197, 7.72], [7.846, 0.888, 7.047], [8.112, 1.268, 10.097], [4.19, 9.372, 10.277], [4.77, 3.497, 5.538], [8.002, 6.426, 11.883], [9.674, 0.858, 10.167], [0.634, 7.781, 18.33], [8.081, 8.376, 7.032], [1.217, 0.791, 8.37], [8.409, 4.858, 12.021], [1.856, 8.238, 7.55], [2.504, 4.492, 13.442], [0.396, 0.022, 9.556], [8.982, 2.022, 6.752], [10.392, 9.069, 9.002], [3.667, 4.323, 14.527], [5.026, 5.126, 12.119], [6.989, 6.862, 13.093], [2.26, 1.358, 7.267], [3.602, 4.779, 7.536], [3.718, 9.927, 8.76], [0.347, 2.435, 13.646], [2.317, 4.683, 5.344], [8.148, 2.872, 10.309], [5.614, 1.257, 11.792], [7.567, 8.204, 8.592], [1.594, 2.268, 6.118], [10.159, 4.002, 5.507], [4.715, 6.122, 5.615], [6.066, 3.047, 6.421], [2.348, 6.112, 13.077], [5.55, 8.485, 10.115], [0.318, 7.854, 8.026], [0.245, 6.421, 8.8], [1.175, 10.171, 10.95], [8.157, 9.908, 6.491], [1.336, 8.929, 13.133], [4.162, 3.597, 8.478], [9.848, 2.782, 12.396], [4.586, 2.845, 17.588], [7.372, 3.883, 5.896], [3.384, 2.216, 8.079], [7.768, 0.681, 8.633], [3.17, 9.232, 7.384], [5.41, 7.195, 6.625], [3.849, 4.325, 9.856], [7.147, 6.488, 10.471], [0.696, 10.335, 12.544], [5.585, 6.609, 8.14], [2.811, 0.039, 6.49], [4.548, 0.101, 11.297], [9.612, 7.793, 6.905], [8.996, 4.578, 7.781], [4.389, 8.449, 6.693], [5.712, 3.369, 7.993], [3.133, 2.573, 18.294], [4.274, 0.004, 24.227], [7.884, 3.576, 19.615], [5.747, 0.005, 22.842], [5.219, 0.125, 20.576], [2.982, 8.762, 24.599], [8.267, 7.004, 22.648], [1.681, 5.036, 21.03], [9.202, 9.233, 19.951], [2.633, 3.199, 20.26], [8.27, 3.504, 22.649], [0.633, 3.705, 19.245], [4.274, 3.505, 24.23], [6.858, 5.258, 23.134], [2.996, 7.083, 19.701], [5.306, 3.244, 14.718], [5.742, 7.006, 22.84], [0.175, 1.754, 24.65], [0.175, 8.756, 24.652], [9.62, 9.113, 17.864], [6.418, 5.397, 21.103], [9.624, 3.73, 20.541], [1.45, 1.704, 21.041], [4.184, 4.661, 20.073], [3.021, 0.006, 22.641], [5.422, 8.754, 24.655], [9.925, 9.29, 15.844], [9.526, 3.504, 24.23], [2.241, 5.449, 17.76], [1.608, 5.259, 23.128], [8.248, 7.705, 17.812], [9.622, 10.274, 12.883], [1.468, 9.032, 20.94], [1.612, 1.757, 23.127], [0.49, 7.008, 22.837], [4.779, 4.391, 17.109], [6.862, 1.755, 23.135], [0.818, 10.429, 18.744], [4.295, 2.092, 20.766], [7.754, 1.473, 19.05], [1.127, 5.916, 19.273], [5.746, 3.506, 22.843], [5.436, 6.95, 16.154], [1.611, 8.757, 23.125], [0.495, 0.007, 22.836], [0.173, 5.256, 24.652], [5.42, 5.256, 24.656], [3.295, 8.101, 17.268], [5.842, 3.5, 20.465], [9.524, 7.006, 24.23], [8.272, 10.499, 22.649], [6.738, 1.678, 21.045], [5.632, 8.634, 21.106], [5.555, 6.824, 19.021], [0.084, 0.033, 20.68], [3.019, 3.507, 22.646], [9.529, 0.003, 24.229], [8.233, 5.258, 24.603], [8.235, 1.757, 24.604], [2.345, 8.938, 19.029], [2.979, 5.261, 24.599], [3.784, 10.166, 19.346], [1.124, 3.836, 13.969], [6.86, 8.756, 23.133], [3.015, 7.015, 22.644], [0.494, 3.508, 22.837], [2.983, 1.758, 24.598], [4.271, 7.007, 24.228], [5.423, 1.755, 24.656], [4.744, 6.762, 20.815], [9.384, 7.264, 11.926], [8.233, 8.755, 24.606], [4.118, 6.186, 17.74], [4.58, 7.184, 12.734], [1.327, 1.222, 13.107], [1.896, 8.518, 15.483], [9.389, 1.658, 20.297], [0.911, 1.5, 17.079], [8.967, 0.683, 17.625], [5.857, 2.546, 18.596], [5.212, 9.134, 16.144], [8.598, 0.005, 14.75], [9.61, 5.754, 19.988], [6.732, 4.484, 14.904], [7.039, 8.859, 15.02], [2.064, 10.46, 16.264], [3.882, 8.67, 14.533], [2.915, 3.609, 12.132], [7.958, 7.25, 19.883], [4.898, 2.003, 16.226], [7.378, 6.546, 15.313], [6.586, 10.42, 19.164], [1.041, 7.375, 11.649]]}, "structure_after_r2SCAN": {"cell_angstrom": [10.5, 10.5, 30.0], "elements": "O Si Si Si O O O Si O O O Si Si O Si O Si Si Si O Si O O Si O O O Si Si O O O O O Si O O Si O O Si O O O O Si O O Si O O O O Si O Si O O O Si Si O O Si O O O O O O O O Hf O O Hf O O O O Hf O O Hf Hf O Hf O O O Hf O Hf O O O O O Hf O Hf O O O Hf O O Hf O O Hf Hf O O Hf O O O O Hf Hf O O O O Hf O Hf O O Hf O O O Hf O O O Hf O Hf O O Hf Bi O Bi O Bi O O Bi Bi O O O O O O Bi O Bi O Bi", "tags": "11100011111001000110111001011001110001011000001100101011000001110010000121212211121221122211111221212111221211112122221122111122221211222222112111111111111111111111", "positions_angstrom": [[5.022, 2.193, 10.725], [4.373, 3.553, 11.316], [6.453, 7.321, 9.319], [1.159, 3.825, 6.133], [6.919, 7.622, 6.149], [6.469, 1.469, 6.37], [10.295, 4.238, 10.136], [9.242, 3.598, 11.253], [5.669, 1.588, 13.121], [7.06, 0.485, 11.122], [3.106, 8.041, 10.692], [8.874, 3.632, 6.458], [10.361, 4.846, 8.634], [10.346, 1.619, 14.958], [3.841, 4.795, 5.937], [1.033, 4.197, 7.72], [7.846, 0.888, 7.047], [8.124, 1.17, 10.116], [4.112, 9.197, 10.22], [4.77, 3.497, 5.538], [8.074, 6.344, 11.749], [9.694, 0.806, 10.175], [0.816, 7.044, 17.897], [8.081, 8.376, 7.032], [1.217, 0.791, 8.37], [8.522, 4.805, 12.018], [1.856, 8.238, 7.55], [2.531, 4.352, 13.38], [0.425, 0.012, 9.543], [8.982, 2.022, 6.752], [10.392, 9.069, 9.002], [3.716, 4.41, 14.468], [5.295, 4.402, 12.325], [6.986, 6.723, 12.935], [2.26, 1.358, 7.267], [3.602, 4.779, 7.536], [3.718, 9.927, 8.76], [0.455, 2.257, 13.599], [2.317, 4.683, 5.344], [8.131, 2.764, 10.418], [5.583, 0.974, 11.655], [7.567, 8.204, 8.592], [1.594, 2.268, 6.118], [10.159, 4.002, 5.507], [4.715, 6.122, 5.615], [6.066, 3.047, 6.421], [2.285, 5.894, 12.849], [5.514, 8.328, 10.149], [0.318, 7.854, 8.026], [0.245, 6.421, 8.8], [1.334, 10.197, 10.842], [8.157, 9.908, 6.491], [1.544, 8.793, 12.913], [4.162, 3.597, 8.478], [9.955, 2.677, 12.372], [4.809, 2.206, 17.087], [7.372, 3.883, 5.896], [3.384, 2.216, 8.079], [7.768, 0.681, 8.633], [3.17, 9.232, 7.384], [5.41, 7.195, 6.625], [4.002, 4.294, 9.922], [7.161, 6.328, 10.369], [0.879, 10.23, 12.428], [5.585, 6.609, 8.14], [2.811, 0.039, 6.49], [4.501, -0.223, 11.371], [9.612, 7.793, 6.905], [8.996, 4.578, 7.781], [4.389, 8.449, 6.693], [5.712, 3.369, 7.993], [3.366, 1.9, 17.829], [4.504, -0.766, 23.747], [8.12, 2.819, 19.167], [5.976, -0.765, 22.362], [5.442, -0.651, 20.093], [3.211, 7.992, 24.119], [8.496, 6.233, 22.168], [1.846, 4.251, 20.546], [9.37, 8.541, 19.478], [2.885, 2.458, 19.837], [8.499, 2.734, 22.169], [0.861, 2.929, 18.728], [4.504, 2.735, 23.75], [7.088, 4.487, 22.653], [3.201, 6.318, 19.227], [5.384, 3.186, 14.4], [5.971, 6.236, 22.36], [0.405, 0.984, 24.17], [0.404, 7.986, 24.172], [9.825, 8.411, 17.436], [6.682, 4.648, 20.618], [9.893, 2.951, 20.072], [1.649, 0.965, 20.567], [4.41, 3.908, 19.732], [3.25, -0.764, 22.161], [5.652, 7.983, 24.175], [10.226, 8.734, 15.45], [9.756, 2.734, 23.75], [2.465, 4.731, 17.283], [1.837, 4.489, 22.648], [8.508, 6.922, 17.346], [9.818, 10.132, 12.748], [1.634, 8.249, 20.486], [1.841, 0.987, 22.646], [0.72, 6.238, 22.357], [5.027, 3.779, 16.676], [7.091, 0.985, 22.655], [1.028, 9.69, 18.28], [4.53, 1.332, 20.286], [7.938, 0.749, 18.583], [1.335, 5.163, 18.77], [5.976, 2.736, 22.363], [5.691, 6.515, 15.836], [1.84, 7.987, 22.645], [0.725, -0.764, 22.356], [0.402, 4.486, 24.172], [5.649, 4.486, 24.176], [3.439, 7.482, 16.828], [6.089, 2.752, 20.002], [9.754, 6.235, 23.749], [8.502, 9.729, 22.169], [6.964, 0.901, 20.556], [5.884, 7.875, 20.626], [5.734, 6.065, 18.56], [0.28, -0.706, 20.235], [3.248, 2.737, 22.165], [9.759, -0.767, 23.749], [8.462, 4.487, 24.123], [8.465, 0.987, 24.124], [2.527, 8.183, 18.609], [3.208, 4.491, 24.119], [3.957, 9.42, 18.925], [1.214, 3.645, 13.99], [7.089, 7.985, 22.653], [3.244, 6.244, 22.163], [0.723, 2.737, 22.357], [3.212, 0.988, 24.118], [4.501, 6.237, 23.748], [5.652, 0.985, 24.175], [4.956, 5.98, 20.343], [9.389, 7.241, 11.748], [8.462, 7.984, 24.126], [4.293, 5.605, 17.208], [4.811, 6.743, 12.485], [1.492, 1.104, 13.04], [2.012, 8.034, 15.009], [9.611, 0.904, 19.799], [1.328, 0.941, 16.764], [9.11, -0.048, 17.161], [6.069, 1.858, 18.095], [5.35, 8.693, 15.838], [8.801, -0.307, 14.664], [9.82, 4.972, 19.5], [6.988, 4.14, 14.733], [7.333, 8.527, 15.046], [2.392, 9.937, 15.762], [4.204, 8.048, 14.095], [2.96, 3.39, 12.117], [8.184, 6.448, 19.418], [5.009, 1.531, 15.649], [7.672, 6.174, 15.121], [6.716, 9.708, 18.605], [1.145, 7.204, 11.44]]}, "run_times": ["melt and quench of 2 cells with the learned potential PET-MAD, 64 runs (164 atoms): 2,056 to 6,137 s each on 4 vCPUs (AMD EPYC, Intel Xeon).", "r²SCAN relaxation, 128 runs (164 atoms): 102 to 1,683 s each on 16 vCPUs (AMD EPYC, Intel Xeon).", "HSE06 single point, 4 runs (164 atoms): 392 to 1,036 s each on 16 vCPUs (AMD EPYC, Intel Xeon)."]}